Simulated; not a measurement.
{"formula": "Ag5BS4", "space_group": "Pmmn", "property": "orbital make-up of the electronic states", "method": {"name": "r²SCAN, with Löwdin's projections of the states", "program": "our DFT code", "known_error": "In our tests on 61 crystals, our DFT code and VASP agreed within 0.05 eV on a centre and 1 point on a share nine times in ten, but another choice of orbitals often changes a share by 10 to 60% of itself, and typically moves a centre by 0.1 eV, or by 0.3 for an early metal's d and 0.7 for a metal's p."}, "notes": ["Our DFT code projects the states on free atoms' orbitals, made orthogonal by Löwdin's method, and our own script averages over energy, so counts and shares are approximate.", "A shell's centre is the mean energy of the middle 80% of its filled states, over all its element's atoms, and its marks are the means around their 10% and 90% points. Its count includes its share of the bonds, so a formally empty shell has one too.", "Energies are from the Fermi level, and states are counted down to −12 eV, or −17 for B 2p and S 3p. A shell may have gaps between its marks, so its centre is a mean and needn't be a level. Weight in a distant band can pull a mark far out, and the centre too.", "Densities of states are of both spins, and are converged to about 5%, except beside narrow peaks and in dips. Those at the Fermi level are averaged over about 0.1 eV, so beside a steep edge they take in its tail.", "The rest of the states lies in shells that aren't named, such as most elements' outer s, or in no orbital, as between the atoms. Most metals' empty p shells aren't projected on, so their neighbours' counts and shares take in part of that weight.", "The remaining notes are on the crystal's structure and ground state.", "r²SCAN puts Cu's and Ag's filled d levels too high, so such a compound's gap is typically 0.6 to 1.1 eV too narrow, and can close."], "values": {"filled_shells": {"Ag 4d": {"electrons_per_atom": 9.8, "centre_eV": -4.3, "lower_mark_eV": -5.6, "upper_mark_eV": -2.8}, "B 2p": {"electrons_per_atom": 2.3, "centre_eV": null, "lower_mark_eV": null, "upper_mark_eV": -3.1}, "S 3p": {"electrons_per_atom": 4.7, "centre_eV": -3.94, "lower_mark_eV": -6.9, "upper_mark_eV": -1.1}}, "states_at_the_fermi_level_per_eV_per_atom": 0.013, "mean_states_per_eV_per_atom_in_ranges_from_the_fermi_level": {"−1.5 to 0 eV": 0.3, "−0.3 to 0 eV": 0.087, "0 to 0.3 eV": 0.006, "0 to 1.5 eV": 0.12}, "shares_at_the_fermi_level_percent": {"S 3p": 65, "Ag 4d": 24, "the rest": 10}, "states_at_the_fermi_level_per_eV_per_atom_of_its_element": {"Ag 4d": 0.006, "B 2p": 0.0, "S 3p": 0.021}}, "structure": {"origin_choice": 2, "cell": {"a": 7.204, "b": 9.196, "c": 5.579}, "sites": [["Ag", "2a", 0.25, 0.25, 0.0794], ["Ag", "8g", 0.0472, 0.0813, 0.7173], ["B", "2b", 0.25, 0.75, 0.7939], ["S", "4e", 0.25, 0.578, 0.9928], ["S", "4f", 0.5167, 0.25, 0.3828]], "relaxed_in": "r²SCAN", "starting_structure": "a calculated one from the Alexandria database"}, "ground_state": {"method": "r²SCAN", "program": "our DFT code", "energy_above_hull_meV_per_atom": 26, "magnetic_order": "none"}, "notes_on_the_results": {"notes": ["Part of B 2p lies far down, among the s bands, which pull its lower mark down to −13.9 eV, and can pull its centre too, which comes out at −7.96 eV, so neither is given as a value.", "Within 1.5 eV of the Fermi level the density of states, per eV and atom and averaged over about 0.1 eV, is highest (0.69) at the lower end of that range. Within 1.5 eV of the Fermi level it is lowest (0.005) at +0.10 eV."]}, "run_times": {"this_property": ["Our DFT code, r²SCAN single point with density of states (20 atoms, 140 k-points, 756-point k-mesh for the density of states): 56 s on 16 vCPUs (AMD EPYC)."]}}